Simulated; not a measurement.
{"formula": "Na2CaNbF8", "space_group": "I-4m2", "property": "magnetic ground state among collinear orders", "method": {"name": "r²SCAN", "program": "dft", "known_error": "On insulators without a U in our tests, it told rightly whether a magnet has a net moment or is an antiferromagnet in 124 of 135, missed measured ordered moments by 0.4 μB on average, and gave an order to 9 of 22 that really have none. Its competing phases and elements may have used any of our builds. Put on one zero, their energies agreed within 0.13 meV per atom in nine of ten, but about one magnetic run in fifty ended in another state."}, "notes": ["The moments are spins alone, and a site's is that within a sphere whose radius is about 0.4 of its atom's shortest bond. That holds only a third to three quarters of a 4d or 5d ion's spin."], "caution": "Some of these results are doubtful; see the notes after them.", "structure": {"cell": {"a": 5.316, "c": 10.432}, "sites": [["Na", "2a", 0, 0, 0], ["Na", "2c", 0, 0.5, 0.25], ["Ca", "2b", 0, 0, 0.5], ["Nb", "2d", 0, 0.5, 0.75], ["F", "16j", 0.2273, 0.2689, 0.6337]], "relaxed_in": "r²SCAN", "starting_structure": "a calculated one from the Alexandria database"}, "values": {"magnetic_order": "ferromagnetic", "kind_of_order_is_decided_in_this_method": false, "net_moment_μB_per_formula_unit": 1.0, "magnetisation_T": 0.079, "site_moments_μB": {"Nb": 0.56}, "list_of_orders_from_another_structure_or_filling": [{"order": "spins opposed in half of the Nb–Nb pairs at 5.32 Å and half at 6.42 Å", "energy_meV_per_magnetic_atom": -11.4}, {"order": "spins opposed in all of the Nb–Nb pairs at 5.32 Å and half at 6.42 Å", "energy_meV_per_magnetic_atom": -0.1}, {"order": "spins opposed in none of the Nb–Nb pairs at 5.32 Å and all at 6.42 Å", "energy_meV_per_magnetic_atom": -0.1}, {"order": "parallel spins", "energy_meV_per_magnetic_atom": 0}]}, "ground_state": {"method": "r²SCAN", "program": "dft", "energy_above_hull_meV_per_atom": 34}, "notes_on_the_results": {"notes": ["By their coarse meshes of k-points, the list's energies can be several meV off.", "The runs in the list of orders had another structure, spin state or filling of the orbitals than the ground state, so their energies don't measure the coupling of its spins.", "The magnetic order is undecided, since the lowest states are too close to rank with confidence. One of them has opposed spins and no net moment, and the values are for another.", "This is the lowest state found from five collinear starts. The list's distances and energies, per Nb, are from rougher runs with fewer k-points, on the structure to which parallel spins first relaxed. With the two compared states relaxed and with the full k-points, the best other state lies within 0.1 meV per Nb of it. The gap depends on the order: in r²SCAN and on the same k-points, another state, with opposed spins and no net moment, has a gap that is 0.07 eV wider. The list leaves out the state without moments, which lies at +501.", "Parallel spins gain 24 meV per Nb by a distortion that changes the crystal's symmetry, to which an opposed order led, and the comparison allows for that.", "A distortion to a lower symmetry strains the crystal by up to 0.3% and shifts atoms by up to 0.02 Å, which is averaged out in the structure that is given.", "Without a U, the gap in r²SCAN of a compound with moments on an open d shell can be several times too narrow."]}}